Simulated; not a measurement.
{"formula": "Sc3Zr3MnTe2", "space_group": "P-62m", "property": "orbital make-up of the electronic states", "method": {"name": "r²SCAN, with Löwdin's projections of the states", "program": "our DFT code", "known_error": "In our tests on 61 crystals, our DFT code and VASP agreed within 0.05 eV on a centre and 1 point on a share nine times in ten, but another choice of orbitals often changes a share by 10 to 60% of itself, and typically moves a centre by 0.1 eV, or by 0.3 for an early metal's d and 0.7 for a metal's p."}, "notes": ["Our DFT code projects the states on free atoms' orbitals, made orthogonal by Löwdin's method, and our own script averages over energy, so counts and shares are approximate.", "A shell's centre is the mean energy of the middle 80% of its filled states, over all its element's atoms, and its marks are the means around their 10% and 90% points. Its count includes its share of the bonds, so a formally empty shell has one too.", "Energies are from the Fermi level, and states are counted down to −12 eV, or −17 for Sc 3d, Zr 4d, Te 5s and Te 5p. A shell may have gaps between its marks, so its centre is a mean and needn't be a level. Weight in a distant band can pull a mark far out, and the centre too.", "Densities of states are of both spins, and are converged to about 5%, except beside narrow peaks and in dips. Those at the Fermi level are averaged over about 0.1 eV, so beside a steep edge they take in its tail.", "The rest of the states lies in shells that aren't named, such as most elements' outer s, or in no orbital, as between the atoms. Most metals' empty p shells aren't projected on, so their neighbours' counts and shares take in part of that weight.", "The d shell of Sc is wide enough to take in part of the neighbours' states, so its weight in the filled states and at the Fermi level can be too high.", "These states are calculated without spin–orbit coupling, which would split Te 5p.", "The remaining notes are on the crystal's structure and ground state.", "r²SCAN can give a metal moments that are too large, or that the real one lacks, and can choose the wrong order."], "caution": "The crystal's structure or ground state is in some doubt; see the notes after the results.", "values": {"filled_shells": {"Sc 3d": {"electrons_per_atom": 2.0, "centre_eV": -1.38, "lower_mark_eV": -4.2, "upper_mark_eV": -0.3}, "Zr 4d": {"electrons_per_atom": 3.3, "centre_eV": -1.73, "lower_mark_eV": -5.5, "upper_mark_eV": -0.3}, "Mn 3d": {"electrons_per_atom": 5.7, "centre_eV": -2.65, "lower_mark_eV": -3.1, "upper_mark_eV": -0.8}, "Te 5s": {"electrons_per_atom": 1.6, "centre_eV": -13.07, "lower_mark_eV": -13.5, "upper_mark_eV": -11.7}, "Te 5p": {"electrons_per_atom": 4.3, "centre_eV": -4.99, "lower_mark_eV": -6.1, "upper_mark_eV": -3.1}}, "states_at_the_fermi_level_per_eV_per_atom": 0.64, "mean_states_per_eV_per_atom_in_ranges_from_the_fermi_level": {"−1.5 to 0 eV": 0.93, "−0.3 to 0 eV": 0.71, "0 to 0.3 eV": 0.53, "0 to 1.5 eV": 0.87}, "shares_at_the_fermi_level_percent": {"Sc 3d": 44, "Zr 4d": 35, "Mn 3d": 4, "Te 5p": 1, "the rest": 15}, "states_at_the_fermi_level_per_eV_per_atom_of_its_element": {"Sc 3d": 0.84, "Zr 4d": 0.67, "Mn 3d": 0.25, "Te 5s": 0.007, "Te 5p": 0.036}}, "structure": {"cell": {"a": 7.721, "c": 3.775}, "sites": [["Sc", "3f", 0.2445, 0, 0], ["Zr", "3g", 0.6003, 0, 0.5], ["Mn", "1b", 0, 0, 0.5], ["Te", "2c", "1/3", "2/3", 0]], "relaxed_in": "r²SCAN", "starting_structure": "a calculated one from the Open Quantum Materials Database"}, "ground_state": {"method": "r²SCAN", "program": "our DFT code", "energy_above_hull_meV_per_atom": 81, "magnetic_order": "antiferromagnetic"}, "notes_on_the_results": {"notes": ["Within 1.5 eV of the Fermi level the density of states, per eV and atom and averaged over about 0.1 eV, is highest (1.22) at −1.45 eV. It stays above half of that from −1.88 to +0.08 eV, which reaches beyond those 1.5 eV. Within 1.5 eV of the Fermi level it is lowest (0.46) at +0.25 eV.", "The remaining notes are on the crystal's structure and ground state.", "Another structure of this formula, one from OQMD in space group P-62m too but with its atoms arranged differently, lies 62 meV per atom below the crystal.", "In its magnetic order, a distortion shifts atoms by up to 0.02 Å, which is averaged out in the structure that is given."]}, "run_times": {"this_property": ["Our DFT code, r²SCAN single point with density of states (18 atoms, 150 k-points, 765-point k-mesh for the density of states, spin-polarised): 3.9 min on 16 vCPUs (Intel Xeon)."]}}